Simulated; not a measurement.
{"formula": "K2Zn(H2P2O7)2·2H2O", "space_group": "P-1", "property": "spin–orbit splittings at the band edges", "method": {"name": "r²SCAN with spin–orbit coupling", "program": "dft", "known_error": "In our tests on 11 semiconductors with no atom heavier than tellurium, r²SCAN's split-off energies were typically 5% under the measured ones (in Carrier and Wei, arXiv:cond-mat/0403409), while its gaps are usually too narrow, and its spin splittings have had only one test against measurement (Sakano et al., arXiv:1205.3005)."}, "notes": ["The bands, and so the gap, were made self-consistent with spin–orbit coupling, with no atom moved.", "The crystal has an inversion, which with time reversal keeps every level twofold, so no band's spins are split.", "Coordinates of k are in the reciprocal axes of the conventional cell.", "The remaining notes are on the crystal's structure and ground state.", "The gap in r²SCAN is typically 20 to 30% too narrow, by our tests."], "structure": {"cell": {"a": 6.835, "b": 7.364, "c": 7.549, "alpha": 80.39, "beta": 72.46, "gamma": 82.96}, "sites": [["K", "2i", 0.3898, 0.7611, 0.2008], ["Zn", "1a", 0, 0, 0], ["H", "2i", 0.113, 0.3133, 0.7837], ["H", "2i", 0.1278, 0.1747, 0.642], ["H", "2i", 0.2508, 0.4529, 0.0315], ["H", "2i", 0.4477, 0.2259, 0.4266], ["P", "2i", 0.179, 0.2232, 0.2539], ["P", "2i", 0.2502, 0.6873, 0.7409], ["O", "2i", 0.0487, 0.2084, 0.7657], ["O", "2i", 0.0626, 0.7345, 0.6484], ["O", "2i", 0.2079, 0.1046, 0.1027], ["O", "2i", 0.2432, 0.8242, 0.8697], ["O", "2i", 0.2417, 0.488, 0.8317], ["O", "2i", 0.2661, 0.1433, 0.413], ["O", "2i", 0.2671, 0.4153, 0.1639], ["O", "2i", 0.4343, 0.7099, 0.5591]], "relaxed_in": "r²SCAN", "starting_structure": "a measured one from the Crystallography Open Database"}, "values": {"r²SCAN_gap_without_the_coupling_eV": 5.86, "r²SCAN_gap_with_the_coupling_eV": 5.86, "valence_top_at": "zone-boundary point k = (0.5, 0, 0)", "conduction_bottom_at": "Γ", "valence_spin_splitting_meV": 0, "valence_spin_splitting_coefficient_α_eV_Å": 0, "conduction_spin_splitting_meV": 0, "conduction_spin_splitting_coefficient_α_eV_Å": 0}, "ground_state": {"method": "r²SCAN", "program": "dft", "energy_above_hull_meV_per_atom": 0, "magnetic_order": "none"}, "notes_on_the_results": {"notes": ["Without the coupling, neither edge is a threefold level that lies clear of the other bands, so no split-off energy is given."]}, "run_times": {"this_property": ["r²SCAN+SOC single point with band energies (31 atoms, 36 k-points, with a search for the band edges over many further k-points): 26 s on 16 vCPUs (AMD EPYC)."]}}